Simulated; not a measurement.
{"formula": "LiOH", "space_group": "P4/nmm", "property": "relaxed structure and ground state", "method": {"name": "LAK", "program": "VASP 6.6.1", "in_general": "The crystal is relaxed with density functional theory in VASP, a plane-wave PAW code, using LAK, a meta-GGA functional, with spin. DFT starts from a learned potential's guess (PET-MAD or PET-OMat) where that lies near the starting structure, and from the starting structure too where the guess goes far. A few collinear magnetic orders are tried wherever a moment survives, and the relaxation keeps the starting symmetry unless such an order lowers it. All this is at 0 K, for perfectly ordered crystals, without zero-point energy, spin–orbit coupling, a Hubbard U or long-range dispersion forces. VASP gives the energies, forces and stresses, and our own optimiser moves the atoms and the cell, with the stress corrected for the finite cutoff."}, "values": {"volume_Å3_per_atom": 8.74, "density_g_per_cm3": 1.52, "formation_energy_eV_per_atom": -1.673, "band_gap_eV": 4.74, "least_direct_gap_eV": 4.74, "magnetic_order": "none"}, "structure": {"origin_choice": 2, "cell": {"a": 3.522, "c": 4.229}, "sites": [["Li", "2a", 0.75, 0.25, 0], ["O", "2c", 0.25, 0.25, 0.1993], ["H", "2c", 0.25, 0.25, 0.4263]], "relaxed_in": "LAK", "starting_structure": "a measured one from the Crystallography Open Database", "before_relaxation": {"space_group": "P4/nmm", "origin_choice": 2, "cell": {"a": 3.546, "c": 4.334}, "sites": [["Li", "2a", 0.75, 0.25, 0], ["O", "2c", 0.25, 0.25, 0.1941], ["H", "2c", 0.25, 0.25, 0.4072]]}}, "measured": ["Measured at an unlisted temperature: a = 3.546 Å and c = 4.334 Å (Wyckoff, Crystal Structures, volume 1, 1963; COD 9008958). The relaxed volume is 3.7% smaller. In the measured cell, the relaxed fractional coordinates put every atom within 0.09 Å of its measured place."], "notes_on_the_results": {"notes": ["Relaxed LiOH: space group P4/nmm, 6 atoms in the primitive cell, 8.74 Å³ per atom, 1.52 g/cm³", "Neighbours: Li has 4 O at 1.95 Å [LiO₄, with angles of 101 and 129°]. O has 1 H at 0.96 Å and 4 Li at 1.95 Å. H has 1 O at 0.96 Å, and faces 4 O at 2.95 Å (O–H···O 122°, beyond van der Waals contact). The shortest Li–Li distance is 2.49 Å.", "The strongest bonds, judged by their lengths, form layers, and the shortest contact between those is H–H at 2.57 Å. Between atoms other than H it is O–O at 3.56 Å.", "Formation energy: −1.673 eV per atom, from bcc Li (space group Im-3m), O₂ molecules and H₂ molecules.", "Magnetism: no moments survive from a start with parallel spins.", "Band gap (LAK): 4.74 eV, direct, at Γ."]}, "run_times": {"this_calculation": ["VASP, LAK single point (6 atoms, 96 k-points, spin-polarised, light settings): 48 s on 4 vCPUs (AMD EPYC).", "The learned potential PET-OMat, finite-difference Hessian to precondition DFT's relaxation, 2 runs (6 atoms): 8 to 13 s each on 4 vCPUs (AMD EPYC).", "VASP, LAK relaxation, 2 runs (6 atoms, 3 steps): 1.9 min (96 k-points) and 2.3 min (360 k-points) on 4 vCPUs (AMD EPYC).", "VASP, LAK single point with band energies (6 atoms, 192 k-points, bands at 126 k-points): 1.8 min on 4 vCPUs (AMD EPYC).", "Together these used 28 vCPU-minutes."]}}